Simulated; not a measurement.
{"formula": "AgInF6", "space_group": "R-3", "property": "refractive index and optical absorption", "method": {"name": "r²SCAN by independent particles, moved to HSE06's gap, without excitons, local fields, phonons or spin–orbit coupling", "program": "dft", "known_error": "We have no test on magnets, and in our tests on 54 other crystals with direct gaps over 1.2 eV, it missed the refractive index measured below the gap by 3% on average."}, "notes": ["Spin–orbit coupling, which is left out, may change the gap and this spectrum.", "The onsets share the error of HSE06's gap. We have no test on such magnets, and in our tests on 44 magnetic insulators of 3d metals HSE06 missed the measured gap by 0.7 eV on average.", "The remaining notes are on the crystal's structure and ground state.", "r²SCAN can choose the wrong magnetic order, or give one to a crystal that really has none."], "caution": "Some of these results are doubtful; see the notes after them.", "values": {"refractive_index_at_long_wavelengths": 1.8, "electronic_permittivity": 3.22, "refractive_index_at_589_nm": 1.91, "refractive_index_at_589_nm_by_polarisation": {"across c": 1.87, "along c": 1.99}, "birefringence_at_long_wavelengths": 0.069, "birefringence_at_589_nm": 0.117, "abbe_number": 6.7, "onset_of_direct_absorption_at_1_per_μm_eV": 2.88, "onset_above_band_gap_eV": 0.03, "onset_of_direct_absorption_at_10_per_μm_eV": 2.99, "direct_absorption_at_589_nm_per_μm": 0, "efficiency_of_an_ideal_solar_cell_0.5_μm_thick_by_direct_absorption_percent": 4.1}, "structure": {"cell": {"a": 5.139, "c": 14.564}, "sites": [["Ag", "3a", 0, 0, 0], ["In", "3b", 0, 0, 0.5], ["F", "18f", 0.0025, 0.3459, 0.7504]], "relaxed_in": "r²SCAN", "starting_structure": "a calculated one from the Alexandria database"}, "ground_state": {"method": "r²SCAN", "program": "dft", "energy_above_hull_meV_per_atom": 41, "magnetic_order": "antiferromagnetic"}, "notes_on_the_results": {"notes": ["Every transition is moved up by 1.49 eV, which makes the least direct gap 2.88 eV, as in HSE06. The band gap in HSE06 is 2.85 eV, and without phonons nothing is absorbed between the two.", "The transition across r²SCAN's least direct gap is forbidden or nearly so: its Kane energy 2|p|²/m is under 0.01 eV. No transition at that point up to 3.0 eV higher has a mean Kane energy of 1 eV.", "Up to 10 eV, the mean ε₂, smoothed by 0.1 eV, has peaks of 2.6 at 3.0 eV, 6.8 at 4.5 eV, 3.1 at 5.7 eV and 0.92 at 8.6 eV.", "Sunlight (AM1.5G) offers 2.7 mA/cm² above the band gap of 2.85 eV, of which a film 500 nm thick on a mirror, with no reflection at its front, absorbs 1.8. With only the radiative loss of a perfect absorber with that gap, a film's efficiency would be 4.1%. That is as uncertain as the absorption near the edge.", "The shift exceeds the gap that it corrects, so the strength of the absorption near the edge is uncertain. Where that absorption is strong, the index is uncertain too, even at long wavelengths. In a magnet one shift for all transitions is crude, and those within an ion's own shell, which colour many such crystals, are missing.", "The remaining notes are on the crystal's structure and ground state.", "Without a U, the gap in r²SCAN of a compound with moments on an open d shell can be several times too narrow."]}, "run_times": {"this_property": ["HSE06 single point (16 atoms, 32 k-points, spin-polarised): 18 s on 16 vCPUs (AMD EPYC).", "r²SCAN single point with independent-particle optics (16 atoms, 256 k-points, 123 bands, k·p interpolation between the k-points, spin-polarised): 64 s on 16 vCPUs (Intel Xeon).", "r²SCAN single point with independent-particle optics (16 atoms, 256 k-points, 1 k-point for the optics, 21 empty bands, spin-polarised): 24 s on 16 vCPUs (AMD EPYC).", "Together these used 28 vCPU-minutes."]}}